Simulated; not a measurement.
{"formula": "CsCl", "space_group": "Pm-3m", "property": "the electronic and static permittivities, Born charges and optical vibrations at Γ", "method": {"name": "the dielectric response, starting from the crystal as relaxed in revPBE+D3", "program": "our DFT code", "run_in": "revPBE+D3", "as_run": ["Our DFT code calculated the response to a field and the vibrations at Γ by perturbation theory in revPBE+D3, for the relaxed crystal."], "by_quantity": ["birefringence: revPBE+D3, of the electrons alone, at long wavelengths; in size", "refractive index: revPBE+D3, of the electrons alone, at long wavelengths"], "in_general": "Perturbation theory gives the electronic permittivity and, except in most magnets, the Born charges. Where it can't take the ground state's functional, another stands in. Harmonic vibrations give the ions' part. Against measurements, r²SCAN's electronic permittivity was typically 5% off (HSE06's 2%), at worst 31% high or 66% low, and the top frequency 3%. Across 120 crystals, r²SCAN's static permittivity was typically 4% off below 20, and 21% above. Our DFT code gives the electrons' response and force constants. A repeat uses VASP. Our own scripts take slopes where runs give only forces or Berry phases, impose symmetry and sum rules, find the modes, and apply Gonze and Lee's formulas."}, "notes": ["Our DFT code calculated the response to a field and the vibrations at Γ by perturbation theory in revPBE+D3, for the relaxed crystal."], "values": {"electronic_permittivity": 2.71, "static_permittivity": 9.2, "refractive_index": 1.646, "birefringence": 0, "lowest_optical_vibration_at_Γ_in_cm⁻¹": 81, "highest_vibration_at_Γ_without_the_longitudinal_shift_in_cm⁻¹": 81, "highest_vibration_at_Γ_with_the_longitudinal_shift_in_cm⁻¹": 148}, "structure": {"cell": {"a": 4.197}, "sites": [["Cs", "1a", 0, 0, 0], ["Cl", "1b", 0.5, 0.5, 0.5]], "relaxed_in": "revPBE+D3", "starting_structure": "a measured one from the Crystallography Open Database"}, "notes_on_the_results": {"notes": ["Electronic permittivity ε∞, with the ions held: 2.71. Well below the gap and above the vibrations, the mean gives a refractive index of 1.646.", "Born charges in e, as means over directions: Cs +1.33, Cl −1.33.", "Static permittivity, with the ions free and the cell held: 9.17. The ions' part comes from the vibration at 81 cm⁻¹, whose kinetic energy is 79% Cl and 21% Cs.", "Optical vibrations at Γ, without the longitudinal shift, in cm⁻¹: 81* (×3). Those marked * are infrared-active. With the field that a long polar wave brings, the highest frequency in any direction is 148 cm⁻¹."]}, "run_times": {"this_calculation": ["Our DFT code, revPBE+D3 DFPT Γ-point phonons, permittivity and Born charges with their ground state (2 atoms, 128 k-points, 128-point k-mesh for the field's response in a reduced basis): 20 s on 4 vCPUs (Intel Xeon)."]}}